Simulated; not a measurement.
{"formula": "PrIn2Cl5", "space_group": "Pnma", "property": "Bader charges", "method": {"name": "r²SCAN+rVV10, with Bader's analysis of the density", "program": "our DFT code", "known_error": "In our tests on ten compounds of lanthanides with 4f in the core, our DFT code's charge on the lanthanide was 0.03 to 0.08 e higher than VASP's, and no other element's differed by more."}, "notes": ["A Bader charge is not an oxidation state: in a salt it's usually smaller, and in an alloy it also counts how the atoms share the space.", "Our own script averages the atoms' charges, and gives any maximum of the density on a bond between two like atoms of a non-metal or metalloid to those atoms.", "The remaining notes are on the crystal's structure and ground state.", "Pr is calculated as trivalent, with its 4f electrons held in the core, so their moment and levels are left out. Its PAW file is pslibrary's, regenerated with an added f projector that was set by agreement with VASP.", "The gap in r²SCAN+rVV10 is usually too narrow, but the 4f levels that are left out, above all Pr's and Tb's, can really lie inside a wide gap, and make the real one narrower still."], "structure": {"cell": {"a": 12.559, "b": 8.832, "c": 7.991}, "sites": [["Pr", "4c", 0.0067, 0.25, 0.0785], ["In", "8d", 0.1703, 0.0091, 0.5572], ["Cl", "4c", 0.0038, 0.25, 0.4306], ["Cl", "4c", 0.1913, 0.25, 0.8875], ["Cl", "4c", 0.2884, 0.25, 0.3415], ["Cl", "8d", 0.0738, 0.5457, 0.1719]], "relaxed_in": "r²SCAN+rVV10", "starting_structure": "a calculated one from the Materials Project"}, "values": {"mean_charges_e": {"Pr": 2.16, "In": 0.82, "Cl": -0.76}, "mean_basin_volumes_Å3": {"Pr": 19.0, "In": 27.7, "Cl": 29.4}}, "ground_state": {"method": "r²SCAN+rVV10", "program": "our DFT code", "energy_above_hull_meV_per_atom": 12, "magnetic_order_without_4f_moments": "none"}, "run_times": {"this_property": ["Our DFT code, r²SCAN+rVV10 single point with Bader charges (32 atoms, 48 k-points): 37 s on 16 vCPUs (AMD EPYC)."]}}